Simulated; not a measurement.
{"formula": "Ga4VO8", "space_group": "C2/m", "property": "relaxed structure and formation energy", "method": {"name": "r²SCAN+U (U = 1 eV on V)", "program": "dft", "known_error": "On oxides and halides with a U in our tests, it missed measured formation enthalpies by 0.03 eV per atom and volumes by 1% on average."}, "notes": ["A learned potential took the relaxation's first steps, and DFT finished it. No distortion of lower symmetry was looked for, except any that an order of spins or orbitals brings, so the crystal may be unstable against one.", "The hull is built from a list of measured and predicted phases of these elements, in the same method. Most of those were relaxed by a learned potential and then loosely by DFT, which in a few left the potential's cell as it was.", "The energies of the metals with a U, and of O₂, F₂ and Cl₂, each have a shift that is fitted to measured formation enthalpies.", "A label such as Ga1 counts that element's sites, in the structure's order.", "The formation energy is relative to α-Ga, V's fitted energy and O₂'s fitted energy.", "Our list of phases has no other structure of this formula, so none was compared.", "In our tests on six oxides and oxyhalides of Ti or V with one d electron, the gap in r²SCAN with a U was 0.1 to 0.7 eV too narrow in three, but about 0.8 too wide in the three whose measured gaps are only 0.1 to 0.2 eV.", "r²SCAN+U can choose the wrong magnetic order, or give one to a crystal that really has none.", "A U can give moments to a compound with one d electron that really has none, as it does the metal SrVO₃, and VO₂, whose ions really pair."], "caution": "Some of these results are doubtful; see the notes after them.", "structure": {"cell": {"a": 12.226, "b": 3.028, "c": 9.444, "beta": 125.07}, "sites": [["Ga", "4i", 0.24, 0, 0.6359], ["Ga", "4i", 0.4603, 0, 0.282], ["V", "2a", 0, 0, 0], ["O", "4i", 0.1094, 0, 0.6906], ["O", "4i", 0.1638, 0, 0.2164], ["O", "4i", 0.3551, 0, 0.5418], ["O", "4i", 0.4429, 0, 0.0769]], "relaxed_in": "r²SCAN+U (U = 1 eV on V)", "before_relaxation": {"source": "a calculated one, made by putting other elements into a structure from the Materials Project or the Crystallography Open Database and relaxing it with the learned potential PET-OMat", "space_group": "C2/m", "cell": {"a": 12.39, "b": 3.069, "c": 9.582, "beta": 124.7}, "sites": [["Ga", "4i", 0.2403, 0, 0.6371], ["Ga", "4i", 0.4617, 0, 0.2824], ["V", "2a", 0, 0, 0], ["O", "4i", 0.1095, 0, 0.6928], ["O", "4i", 0.1635, 0, 0.217], ["O", "4i", 0.3549, 0, 0.5405], ["O", "4i", 0.4418, 0, 0.076]]}}, "values": {"formation_energy_eV_per_atom": -2.243, "energy_above_hull_meV_per_atom": 0, "band_gap_eV": 1.51, "gap_is_direct": false, "least_direct_gap_eV": 1.53, "density_g_per_cm3": 5.31, "volume_Å3_per_atom": 11.0, "magnetic_order": "ferromagnetic", "kind_of_order_is_decided_in_this_method": false, "net_moment_μB_per_formula_unit": 1.0, "dimensions_of_bonding": 3, "is_polar": false, "nearest_neighbours_Å": {"Ga–O": 1.82, "V–O": 1.87}, "neighbours": {"Ga1": "6 O (2 at 1.93, 1 at 1.94 and 3 at 2.05 Å) [GaO₆ octahedron, angles 81 to 103°]", "Ga2": "4 O (1 at 1.82, 2 at 1.83 and 1 at 1.88 Å) [GaO₄ tetrahedron]", "V": "6 O (2 at 1.87 and 4 at 1.97 Å) [VO₆ octahedron, angles 80 to 100°]", "O1": "3 Ga (2 at 1.83 and 1 at 1.94 Å)", "O2": "1 V at 1.87 Å and 2 Ga at 1.93 Å", "O3": "4 Ga (1 at 1.88 and 3 at 2.05 Å)", "O4": "1 Ga at 1.82 Å and 2 V at 1.97 Å"}, "shortest_distances_of_other_pairs_Å": {"Ga–Ga": 3.03, "V–V": 3.03, "Ga–V": 3.33}, "lowest_mixture_of_other_formulas": [{"formula": "Ga2O3", "space_group": "C2/m", "share_of_atoms": 0.769, "formation_energy_eV_per_atom": -2.176, "structure_is_from": "the Materials Project"}, {"formula": "VO2", "space_group": "Pbca", "share_of_atoms": 0.231, "formation_energy_eV_per_atom": -2.459, "structure_is_from": "the Materials Project"}], "energy_above_that_mixture_meV_per_atom": -1}, "notes_on_the_results": {"notes": ["The magnetic order is undecided, since the lowest states are too close to rank with confidence.", "Occupations of the d shells' natural orbitals, out of 1 for each spin, with U = 1 eV on V: V, majority 0.99, 0.37, 0.29, 0.23, 0.20 and minority 0.31, 0.28, 0.18, 0.16, 0.09.", "The electrons with a U may settle in several states, and this is the lowest that a search found in this cell.", "The band gap is indirect, from a point near k = (0.97, 0.24, −0.52) to a point near k = (0.01, 0.19, −0.49). Both edges of the gap belong to the majority spin. The least direct gap within one spin lies at a point near k = (0, 0.22, 0.49). Here k is in the reciprocal axes of the conventional cell."]}, "run_times": {"relaxation_and_ground_state": ["r²SCAN+U single point, 9 runs (13 atoms): from 13 s (40 k-points, spin-polarised, light settings) to 53 s (81 k-points, spin-polarised) on 4 vCPUs (Intel Xeon), summing to 4.4 min.", "r²SCAN+U single point, 11 runs (spin-polarised): from 5 s (26 atoms, 40 k-points, light settings) to 2.8 min (52 atoms, 80 k-points) on 16 vCPUs, summing to 7.4 min.", "r²SCAN+U search for the lowest filling of the orbitals, 2 runs (13 atoms, 24 k-points, spin-polarised, light settings): 11 to 74 s each on 4 vCPUs (Intel Xeon).", "r²SCAN+U relaxation, 2 runs (spin-polarised): 38 s (13 atoms, 81 k-points, 7 steps) and 2.3 min (52 atoms, 18 k-points, 4 steps) on 16 vCPUs.", "r²SCAN+U single point with band energies, 3 runs (13 atoms, 320 k-points, spin-polarised): from 21 s (bands at 134 k-points) to 29 s (bands at 30 k-points) on 16 vCPUs, summing to 78 s.", "Together these used 3.5 vCPU-hours."]}}